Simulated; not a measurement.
{"formula": "HgCdS2", "space_group": "Pmn2_1", "property": "Raman spectrum", "method": {"name": "harmonic modes at Γ, from force constants by displacements in r²SCAN+rVV10, and Born charges and Raman tensors by perturbation theory in r²SCAN, with Placzek's formula for a powder's areas at 532 nm and 300 K, off resonance", "program": "The DFT code, with our own scripts for the modes, their symmetries and their areas", "known_error": "In our tests on 40 insulators, half of 110 measured Raman lines were met within 1.4%, and nine in ten within 7%."}, "notes": ["Strongest means of largest area. Widths aren't calculated, and a narrow line may stand taller.", "Polar modes are given at their transverse frequencies, with only the Raman area that is scattered within about 15 cm⁻¹ of those. Their longitudinal and oblique waves scatter at other frequencies, and are left out of the lines, the total and the shares.", "Stability away from Γ wasn't calculated.", "The values leave out spin–orbit coupling.", "The remaining notes are on the crystal's structure and ground state.", "Without spin–orbit coupling, a narrow gap in r²SCAN+rVV10 of a compound of Sb, Te, Hg or Tl can be too wide as well as too narrow."], "caution": "Some of these results are doubtful; see the notes after them.", "structure": {"cell": {"a": 4.162, "b": 7.18, "c": 6.78}, "sites": [["Hg", "2a", 0, 0.0849, 0], ["Cd", "2a", 0, 0.4174, 0.4981], ["S", "2a", 0, 0.0846, 0.6222], ["S", "2a", 0, 0.4207, 0.1242]], "relaxed_in": "r²SCAN+rVV10", "starting_structure": "a calculated one from the Alexandria database"}, "values": {"lines_allowed_by_symmetry": 21, "strongest_line_cm-1": null, "strongest_line_percent_of_area": null, "strongest_line_efficiency_1e-9_per_cm_per_sr": null, "total_efficiency_1e-9_per_cm_per_sr": null, "lines": [{"frequency_cm-1": 20, "symmetry": "A2", "area_percent_of_strongest": null, "kinetic_energy_and_motion": "Hg 93%"}, {"frequency_cm-1": 26, "symmetry": "B1", "area_percent_of_strongest": null, "kinetic_energy_and_motion": "Cd 49%, Hg 37%"}, {"frequency_cm-1": 27, "symmetry": "A1", "area_percent_of_strongest": null, "kinetic_energy_and_motion": "Hg 65%, Cd 24%"}, {"frequency_cm-1": 43, "symmetry": "A2", "area_percent_of_strongest": null, "kinetic_energy_and_motion": "Cd 84%, S 15%"}, {"frequency_cm-1": 44, "symmetry": "A1", "area_percent_of_strongest": null, "kinetic_energy_and_motion": "Cd 52%, Hg 36%"}, {"frequency_cm-1": 44, "symmetry": "B2", "area_percent_of_strongest": null, "kinetic_energy_and_motion": "Hg 65%, Cd 28%"}, {"frequency_cm-1": 103, "symmetry": "B2", "area_percent_of_strongest": null, "kinetic_energy_and_motion": "Hg 63%, Cd 33%"}, {"frequency_cm-1": 107, "symmetry": "A1", "area_percent_of_strongest": null, "kinetic_energy_and_motion": "Cd 60%, Hg 33%"}, {"frequency_cm-1": 127, "symmetry": "B2", "area_percent_of_strongest": null, "kinetic_energy_and_motion": "Cd 83%"}, {"frequency_cm-1": 194, "symmetry": "A1", "area_percent_of_strongest": null, "kinetic_energy_and_motion": "S 85%; stretches Hg–S"}, {"frequency_cm-1": 198, "symmetry": "B1", "area_percent_of_strongest": null, "kinetic_energy_and_motion": "S 87%; stretches Hg–S"}, {"frequency_cm-1": 209, "symmetry": "B2", "area_percent_of_strongest": null, "kinetic_energy_and_motion": "S 79%, Cd 18%; stretches Hg–S and Cd–S"}, {"frequency_cm-1": 230, "symmetry": "A1", "area_percent_of_strongest": null, "kinetic_energy_and_motion": "S 88%; stretches Hg–S and Cd–S"}, {"frequency_cm-1": 230, "symmetry": "A2", "area_percent_of_strongest": null, "kinetic_energy_and_motion": "S 90%; stretches Hg–S"}, {"frequency_cm-1": 251, "symmetry": "B1", "area_percent_of_strongest": null, "kinetic_energy_and_motion": "S 82%, Cd 17%; stretches Cd–S"}, {"frequency_cm-1": 254, "symmetry": "A1", "area_percent_of_strongest": null, "kinetic_energy_and_motion": "S 86%; stretches Cd–S"}, {"frequency_cm-1": 272, "symmetry": "A2", "area_percent_of_strongest": null, "kinetic_energy_and_motion": "S 88%; stretches Cd–S"}, {"frequency_cm-1": 272, "symmetry": "B2", "area_percent_of_strongest": null, "kinetic_energy_and_motion": "S 98%; stretches Hg–S"}, {"frequency_cm-1": 284, "symmetry": "A1", "area_percent_of_strongest": null, "kinetic_energy_and_motion": "S 95%; stretches Cd–S and Hg–S"}, {"frequency_cm-1": 295, "symmetry": "B2", "area_percent_of_strongest": null, "kinetic_energy_and_motion": "S 95%; stretches Cd–S and Hg–S"}, {"frequency_cm-1": 297, "symmetry": "B2", "area_percent_of_strongest": null, "kinetic_energy_and_motion": "S 97%; stretches Cd–S"}], "optical_modes_by_where_symmetry_allows_them": {"Raman": "4A2", "Raman and infrared": "7A1 + 3B1 + 7B2"}, "mean_electronic_permittivity": 7.1}, "ground_state": {"method": "r²SCAN+rVV10", "program": "dft", "energy_above_hull_meV_per_atom": 25, "magnetic_order": "none"}, "notes_on_the_results": {"notes": ["In r²SCAN+rVV10 the least direct gap is only 0.62 eV, which is too small for us to rely on a response of third order. So the lines' areas are unsettled, and nothing that rests on them counts as a value.", "Its lines under 50 cm⁻¹ aren't counted among the strongest, in the shares or in the efficiencies. They lie close to the laser's own line, and their areas go nearly as the inverse square of an unsure frequency. As calculated, and in percent of the strongest line above 50 cm⁻¹, those areas are 241 at 20, 54 at 26, 99 at 27, 3 at 43, 143 at 44 and 26 at 44 cm⁻¹.", "By the unsettled areas, the line of largest area above 50 cm⁻¹, at 194 cm⁻¹ and of symmetry A1, has an efficiency of 587 × 10⁻⁹ per cm and steradian, and 37% of the area of all the transverse lines above 50 cm⁻¹. Together, they have 1591 in the same unit.", "With a least direct gap of only 0.62 eV in r²SCAN+rVV10, the Raman strengths are rough, and in our test a gap of 1.2 eV gave ZnO the wrong strongest line. They grow fast as a gap narrows, so any error in the gap shows in them, and a laser of 2.33 eV that is near the real gap, or above it, gives other strengths, by resonance."]}, "run_times": {"this_property": ["r²SCAN+rVV10 finite-difference Γ-point phonons with their ground state (8 atoms, 180 k-points): 73 s on 16 vCPUs (AMD EPYC).", "r²SCAN DFPT permittivity and Born charges with their ground state (8 atoms, 180 k-points, further k-points of its own for the field's response): 51 s on 16 vCPUs (AMD EPYC).", "r²SCAN DFPT Raman tensors and χ⁽²⁾ with their ground state (8 atoms, 96 k-points, 637-point k-mesh for the density and further k-points of its own for the field's response): 4.5 min on 16 vCPUs (AMD EPYC).", "Together these used 1.8 vCPU-hours."]}}